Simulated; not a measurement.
{"formula": "Cd4ZnSe5", "space_group": "R3m", "property": "point defect", "of": {"defect": "interstitial Se"}, "method": {"name": "HSE06 supercell at one k-point, with the atoms held where r²SCAN+rVV10 left them after a search in PBEsol, and corrected for its size", "program": "VASP 6.6.1, with our DFT code for the band gap and the permittivities, and pydefect 0.10.1 for the correction"}, "notes": ["Charges from +2 to −2 were calculated, in a supercell of 70 atoms whose images lie 11.2 Å apart. There, at one mean-value k-point, away from Γ, VASP relaxed 16 defect structures with PBEsol, and then, with r²SCAN+rVV10, the best at each charge that the defect held. A relaxation stops, often at its first step in the second functional, once it is predicted to gain under 4 meV more in the first or 8 meV in the second, and that gain is counted. One that runs out of steps may have up to 50 meV left. The size correction (after Kumagai and Oba) uses a static permittivity of 9.7 to 10.1 by axis.", "Each charge's spin was chosen at a k-point that splits degenerate levels, and in PBEsol unless another came close there, so a higher one may be the true one. Only its likeliest places were calculated, so a lower one may have been missed. Only the nearest neighbours are listed, so longer bonds may be left out."], "caution": "Some of these results are doubtful; see the notes after them.", "values": {"host_band_gap_eV": 1.57, "stable_charges": null, "transition_levels": [{"charges": "+1/0", "above_valence_band_eV": null, "below_conduction_band_eV": null}]}, "structure": {"cell": {"a": 4.24, "c": 52.336}, "sites": [["Cd", "3a", 0, 0, 0], ["Cd", "3a", 0, 0, 0.1965], ["Cd", "3a", 0, 0, 0.4018], ["Cd", "3a", 0, 0, 0.5983], ["Zn", "3a", 0, 0, 0.7986], ["Se", "3a", 0, 0, 0.0503], ["Se", "3a", 0, 0, 0.2468], ["Se", "3a", 0, 0, 0.4523], ["Se", "3a", 0, 0, 0.6485], ["Se", "3a", 0, 0, 0.8452]], "relaxed_in": "r²SCAN+rVV10", "starting_structure": "a calculated one from the Alexandria database"}, "ground_state": {"method": "r²SCAN+rVV10", "program": "our DFT code", "energy_above_hull_meV_per_atom": 18, "magnetic_order": "none"}, "notes_on_the_results": {"notes": ["VASP then ran HSE06 on five of the defect's structures and on the perfect cell, with the atoms held. Those are the states that were stable in r²SCAN or might become so, and the hybrid hasn't tested any other charge. The valence-band top is the perfect cell's highest level, moved by r²SCAN's step from its k-point to the true top, and the gap of 1.6 eV is HSE06's by our DFT code.", "The study in r²SCAN has these doubts. At a charge of 0 the search missed a lower structure, that of the next charge, so its energy and levels aren't settled. That charge may be the lowest in mid-gap, so the energy there isn't settled. The hybrid ran only on its structures, so a level beside a charge of 0 isn't settled here either.", "As the Fermi level rises through the gap, the defect's charge seems to go from +1 to 0. (+1/0) isn't settled, and came out 0.52 eV above the valence-band top and 1.05 eV below the conduction-band bottom. No negative state was found to be stable in the gap.", "Counting from the valence-band top, the study from r²SCAN+rVV10's energies, in the same gap, has (+1/0) at 0.54 eV. Not all of that study's levels are settled.", "At a charge of 0, it has 1 Se at 2.37 Å, 2 Zn at 2.48 to 2.78 Å and 1 Cd at 2.64 Å, and one Se atom has moved 1.3 Å away from it. At a charge of +1, with one unpaired electron and 71% of the atoms' spin on two Se, it has 1 Se at 2.33 Å and 1 Zn at 2.42 Å, and one Se atom has moved 0.9 Å away from it.", "The remaining notes are on the crystal's structure and ground state.", "At its size, the gap in r²SCAN+rVV10 is typically 20 to 40% too narrow, by our tests, and can be under half the real one."], "on_the_method": {"known_error": "This sort of defect wasn't checked systematically, but donors' levels deeper than 0.1 eV were 0.3 eV from measured ones on average, and anion vacancies' 0.5 eV."}}, "run_times": {"this_property": ["Our DFT code, r²SCAN single point, 2 runs (10 atoms): 15 s (49 k-points) and 31 s (169 k-points) on 4 vCPUs (AMD EPYC).", "Our DFT code, r²SCAN single point with band energies, 2 runs (10 atoms, 49 k-points): 15 s (bands at 3 k-points) and 25 s (bands at 28 k-points) on 4 vCPUs (AMD EPYC).", "Our DFT code, HSE06 single point (10 atoms, 64 k-points): 83 s on 16 vCPUs (Intel Xeon).", "Our DFT code, r²SCAN single point with band energies (10 atoms, 100 k-points, bands at 4 k-points): 15 s on 4 vCPUs (Intel Xeon 6975P-C).", "Our DFT code, r²SCAN DFPT Γ-point phonons, permittivity and Born charges with their ground state (10 atoms, 100 k-points, 200-point k-mesh for the density and further k-points of its own for the field's response): 6.9 min on 4 vCPUs (Intel Xeon Platinum 8488C).", "pydefect, finite-size charge corrections, 19 runs: 2 to 3 s each on 4 vCPUs, summing to 41 s.", "Its runs, timed or not, include those on the perfect crystal, and the semilocal search for the defect's structures."]}}